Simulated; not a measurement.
{"fragment": "Si", "formula": "Si", "covered_by": "Si*, 19 in the cell, or 16.9 a nm²", "face": "Mo(110)", "about": "Part of a network of reactions for the thermal atomic layer deposition of Mo on itself. The slab was cut from the crystal at rev-vdW-DF2's lattice (a = 3.149 Å), and is 6.7 Å thick, with its lowest 50% of atoms held. In rev-vdW-DF2's tests of this slab with Cl, CO and an adatom, a finer k-mesh than the energies' moved an energy of adsorption by up to 0.03 eV (1.5%), a wider cell (where the site was the same) by 0.02 eV (0.8%), and more held layers by 0.02 eV (0.9%), where the percentages are of those energies' mean size. ", "method": "Plane-wave PAW DFT in our DFT code. rev-vdW-DF2 made the structures and vibrations, from starts that learned potentials proposed, and r²SCAN+rVV10, optB88-vdW and RPBE are single points on those structures. optB88-vdW is close kin to rev-vdW-DF2, so their agreement shows little. RPBE has no dispersion, so it binds large fragments too weakly, to the slab and to each other. A star marks what is adsorbed. Energies are electronic, with no zero-point energy unless they say so. PET-MAD ran with D3 dispersion. The slab is Mo64, with its lowest 32 atoms held, in a cell of 1.12 nm² by 22.5 Å, with a dipole correction. Its k-mesh is 2×2 shifted for structures and 3×3 for energies, which are extrapolated from a Gaussian smearing of 0.2 eV. Each energy had a search for lower electronic states. rev-vdW-DF2's also tested for a magnet, and the other methods have spin only where it found one. In a bond or a structure the slab's atoms are marked (s) and the layer's (l), and z is from the slab's highest atom under the layer alone. Atoms count as bonded within 1.22 times the sum of their covalent radii plus 0.1 Å, and hollows of different stacking aren't told apart. Wavenumbers are with the slab held still, so by the reduced mass the stretch of a bond to one of its atoms is too low, by up to about half where that atom is much the lighter. The layer is held still too, so the stretch of a heavy atom's bond to one of its light atoms can be several times too low. The layer serves as the surface. Its atoms stay near their places in the lowest arrangement found in which all touch the slab, and none of the slab's moves by over about 1.8 Å. Each energy is taken against that layer alone. Whatever the equation names is added to the whole layer. Whether such a layer would form, or last at a process's temperature, isn't tested here.", "the_layer_alone_in_rev-vdW-DF2": {"copies_by_their_bonds": {"Si to 3 Mo": 14, "no bond to the slab": 2, "Si to 4 Mo": 2, "Si to 1 Mo": 1}, "contacts_of_bonding_length_between_copies": {"Si–Si": 34}}, "known_errors": ["Against 9 binding energies of H, O and small molecules on Ru, Rh and Ir, derived from measurements, the mean absolute error was 0.33 eV (29% of the mean size) in rev-vdW-DF2, 0.49 (43%) in r²SCAN+rVV10, 0.33 (29%) in optB88-vdW and 0.29 (25%) in RPBE. In rev-vdW-DF2, all of them were too strong. RPBE's error is mostly that of NH₃ and two alkanes, which it binds too weakly or not at all. In rev-vdW-DF2, 7 differences between them of over 0.2 eV (0.61 on average) were 25% off, and 100% had the right sign. So rev-vdW-DF2 missed our pass mark (0.2 eV and 25%, with differences under 50% off and 85% right in sign). Trends between faces are barely tested. No measured case had a halogen, a precursor or a large ligand, or was on Mo or a compound.", "No measured case had B, Si, P, a bare cluster or a C–C scission, and the error in an energy of formation grows with each atom.", "That check is of clean faces. Among spectators only two values were checked, water's binding among O on Ru and CO's barrier to burning among O on Rh (with 0.44 of a layer, against the measured 0.5), and the mean absolute error was 0.18 eV (20% of the mean size) in rev-vdW-DF2, 0.33 (37%) in r²SCAN+rVV10, 0.18 (21%) in optB88-vdW and 0.27 (30%) in RPBE. These are too few for a pass.", "A lower arrangement may exist. A fragment that is no step's reactant has seldom had such a start.", "Of 161 random states and tops on covered faces, a search twice as long from another seed found one lower by over 0.1 eV for 29 (18%), by 1.12 eV at most, and only a higher one for 25. It found one for 1 of the 2 that had none.", "In 14 random cases with no spin in the narrower cells, VASP's r²SCAN+rVV10 gave the saddles' heights over their two ends within 0.008 eV of this program's on average (1.0% of their mean size), and 0.04 eV at worst."], "search": "The learned potential PET-MAD relaxed 32 starts. Another learned potential relaxed the lowest again, with more starts. DFT relaxed 4 of the proposed structures.", "reaction": "SiH4(g) → Si* + 2 H2(g)", "its_energy_eV": {"covered": {"rev-vdW-DF2": 0.11, "r²SCAN+rVV10": 0.37, "optB88-vdW": 0.21, "RPBE": 0.35, "range": "0.26 eV, 100% of their mean size (0.26 eV without RPBE)", "signs": "agree"}, "clean": {"rev-vdW-DF2": -1.16, "r²SCAN+rVV10": -1.19, "optB88-vdW": -1.05, "RPBE": -0.89}}, "rise_from_the_clean_face_eV": {"rev-vdW-DF2": 1.27, "r²SCAN+rVV10": 1.56, "optB88-vdW": 1.27, "RPBE": 1.23, "range": "0.33 eV, 25% of their mean size (0.29 eV without RPBE)", "signs": "agree"}, "in_rev-vdW-DF2": {"bonded": "Si to 3 Si", "bonded_on_the_clean_face": "Si to 4 Mo", "bonds_to_the_slab_Å": {"Si1–Si(l)": [2.41, 2.44, 2.44]}, "bader_charge_e": 0.27, "work_function_eV": {"the_layer_alone": 4.85, "with_it": 4.88}, "wavenumbers_cm-1": "207 218 284", "structure_Å": "Si1 0.00 0.00 3.48; Si(l) 0.44 1.74 1.83; Si(l) 1.44 -1.02 1.83; Si(l) -1.50 -1.00 1.83"}, "run_times": ["a search for a fragment's layers with the learned potential PET-MAD (89 atoms): 1,412 s on 16 vCPUs (AMD EPYC).", "anneals by molecular dynamics, and relaxations with a learned potential, and not DFT (83 atoms): 107 s on one shared H100.", "relaxations with a learned potential, and not DFT, 2 runs (83 to 84 atoms): 2 to 4 s each on one shared H100.", "rev-vdW-DF2 relaxation of a slab in our DFT code, 9 runs (83 to 84 atoms): 49 to 154 s each on 16 vCPUs (AMD EPYC, Intel Xeon).", "rev-vdW-DF2 single point on a slab in our DFT code, with a search for lower electronic states, 3 runs (83 to 84 atoms): 22 to 651 s each on 16 vCPUs (AMD EPYC, Intel Xeon).", "a search for a fragment's poses with the learned potential PET-MAD (84 atoms): 50 s on 16 vCPUs (AMD EPYC).", "r²SCAN+rVV10 single point on a slab in our DFT code, with a search for lower electronic states, 2 runs (83 to 84 atoms): 120 to 174 s each on 16 vCPUs (AMD EPYC).", "optB88-vdW single point on a slab in our DFT code, with a search for lower electronic states, 2 runs (83 to 84 atoms): 52 to 59 s each on 16 vCPUs (AMD EPYC).", "RPBE single point on a slab in our DFT code, with a search for lower electronic states, 2 runs (83 to 84 atoms): 35 to 38 s each on 16 vCPUs (AMD EPYC).", "rev-vdW-DF2 force constants of an adsorbate by finite differences in our DFT code (84 atoms): 237 s on 16 vCPUs (Intel Xeon)."]}